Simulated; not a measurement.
{"property": "adsorption energy", "adsorbate": "Ru(acac)3", "adsorbate_name": "tris(acetylacetonato)ruthenium", "adsorbate_formula": "C15H21O6Ru", "surface": "bare W(110)", "series": ["Adsorption of compounds of Ru on bare W(110), changing the ligands", "Adsorption of Ru(acac)3 on the close-packed faces of bare metals, changing the metal", "Adsorption of Ru(acac)3 on the metals, nitrides and oxides that meet in selective deposition, changing the surface"], "definition": "The energy of the slab with one adsorbate, less those of the relaxed clean slab and the free adsorbate, so that a negative one means binding. It has no zero-point, thermal or spin–orbit term.", "method": "Plane-wave PAW DFT, with a dipole correction and Gaussian smearing of 0.2 eV, extrapolated to none. r²SCAN+rVV10 relaxed the slabs at a cutoff of 570 eV with a shifted 2×2 mesh, and their energies are single points with a shifted 3×3 mesh. rev-vdW-DF2 and vdW-DF2 each relaxed the lowest structure and its references again, with no search of its own (so a looser form may be lower in it) and with the slab scaled to its own lattice, at 510 eV (570 for vdW-DF2). The free adsorbate is in a box, at Γ with 0.01 eV of smearing, relaxed from a conformer that the learned potential OrbMol chose. The DFT code's cutoffs are the middle of a smooth edge, and its single points have its search for lower electronic states. The slab's runs have no spin, and that with the adsorbate was tested for a magnetic state.", "slab": "The slab was cut from the bulk crystal, with 4 atomic layers. The lowest 2 are held at the bulk's places. Its pattern was then repeated in a wider cell. Its cell has 84 W, and one adsorbate on one side, which is 0.67 per nm².", "search": "The learned potential PET-MAD with D3 and another learned potential proposed poses from 240 starts and 64 further moves. DFT took a few steps in 11 trials, and went on to relax 4. The search was for the whole molecule, and didn't look for its reactions, whose products may lie much lower. One of DFT's starts was a structure from a separate study on the same slab. Starts were put in contact, so a barrier may lie between the gas and a structure here.", "known_errors": "Against 16 measured energies of NH₃ and small organic molecules on Cu, Ag, Au and Pt, r²SCAN+rVV10 failed our check. It missed them by 0.22 eV on average (31% of their mean), always binding too strongly, and changes between like cases by 0.22 eV (42%). The other methods' errors in the energies were 11% in rev-vdW-DF2, 34% in vdW-DF2 and 55% in RPBE (4 cases). None of those adsorbates had Ru. Against the RPA on its own structures, on Cu, Ru, Mo and TiN, r²SCAN+rVV10 bound molecules more strongly by 0.42 eV on average (44%, in 38 cases), and atoms and radicals by 0.45 eV (12%, in 17). rev-vdW-DF2 did so by 21% and 13%. In 70 random cases, two searches that were at least as thorough as this one differed by over 0.05 eV in five (by up to 1.2 eV, or about 50%), and in a sixth only one of them found a minimum with the molecule whole. So a lower structure is missed in a few per cent or more. In 25 cases, 1.3 to 2 times the area moved the energy by 0.02 eV on average (1%), and 0.19 at most. On ten metallic faces two more held layers moved CO's and O's energies by 0.06 eV on average (2%), and by 0.13 at most.", "doubts": ["Some of these results are doubtful; see the notes after them."], "adsorption_energy_eV": {"r²SCAN+rVV10": -7.93, "rev-vdW-DF2": -7.07, "vdW-DF2": -4.0}, "agreement": "The 3 functionals agree on the sign. They span 3.93 eV, or 50% of r²SCAN+rVV10's value.", "in_r²SCAN+rVV10": {"geometry": {"about": "A bond here is a distance within 0.4 Å of the sum of two covalent radii, or 0.3 Å with H.", "binding": "Its Ru is bonded to 2 W of the surface; 5 of its O are each bonded to 1 W of the surface; 7 of its C are each bonded to 1 W of the surface; 3 of its H are each bonded to 1 W of the surface; 1 of its C is bonded to 2 W of the surface. Within the adsorbate 1 Ru–O bond opened.", "bonds_to_the_surface": {"adsorbate Ru (which had bonds to 6 O) to surface W": {"ang": [2.65, 2.68], "bond_index_ICOBI": [0.41, 0.37]}, "adsorbate O (which had bonds to 1 C and 1 Ru) to surface W": {"ang": [1.99, 2.06, 2.07, 2.09, 2.16], "bond_index_ICOBI": [0.62, 0.45, 0.44, 0.41, 0.34]}, "adsorbate C (which had bonds to 2 C and 1 H) to surface W": {"ang": [2.25, 2.25], "bond_index_ICOBI": [0.41, 0.41]}, "adsorbate C (which had bonds to 2 C and 1 O) to surface W": {"ang": [2.44, 2.45, 2.47, 2.56, 2.64], "bond_index_ICOBI": [0.24, 0.27, 0.23, 0.24, 0.17]}, "adsorbate H (which had bonds to 1 C) to surface W": {"ang": [2.01, 2.12, 2.17], "bond_index_ICOBI": [0.11, 0.06, 0.06]}, "adsorbate C (which had bonds to 1 C and 3 H) to surface W": {"ang": [2.55, 2.77], "bond_index_ICOBI": [0.13, 0.07]}}, "height_of_its_lowest_C_over_the_outermost_W_ang": 2.01, "its_most_changed_bonds_free_and_adsorbed_ang": {"Ru–O": [[2.013, 4.234], [1.995, 2.085], [1.995, 2.07], [2.013, 2.085]], "C–O": [[1.277, 1.419], [1.277, 1.39], [1.281, 1.391], [1.268, 1.367]], "C–H": [[1.092, 1.164], [1.091, 1.128], [1.092, 1.126], [1.091, 1.105]]}, "largest_move_in_the_slab_but_for_H_ang": {"W": 0.14}, "shortest_distance_to_its_periodic_images_ang": 2.04}, "parts_of_the_energy_eV": {"straining_the_slab": 0.65, "straining_the_adsorbate": 6.91, "between_its_periodic_images_without_the_slab": -0.03, "joining_the_two_in_those_shapes": -15.46}, "rVV10's_term_within_the_whole_eV": -2.1, "bader_charges_e": {"net_on_the_adsorbate's_atoms": -3.25, "at_its_closest_bonds_before_and_after": {"adsorbate Ru (which had bonds to 6 O)": [1.73, 0.89], "adsorbate C (which had bonds to 2 C and 1 H)": [-0.05, -0.2], "adsorbate O (which had bonds to 1 C and 1 Ru)": [-1.15, -1.14], "adsorbate H (which had bonds to 1 C)": [0.03, -0.04]}}, "dipole_of_the_free_adsorbate_debye": 0.64, "work_function_clean_and_covered_eV": [4.99, 3.15], "d_band_centre_of_the_clean_site_from_the_fermi_level_eV": {"W": 0.01}, "moments_muB": {"free_adsorbate": 1.0, "clean_slab": 0.0, "slab_with_the_adsorbate": 0.0, "of_which_on_the_adsorbate_by_hirshfeld": 0.0}, "other_relaxed_structures": [{"binding": "Its Ru is bonded to 2 W of the surface; 4 of its C are each bonded to 1 W of the surface; 2 of its O are each bonded to 1 W of the surface; 1 of its O is bonded to 3 W of the surface; 1 of its O is bonded to 2 W of the surface; 2 of its C are each bonded to 2 W of the surface. Within the adsorbate 1 Ru–O bond opened.", "closest_bonds": ["adsorbate Ru (which had bonds to 6 O) to surface W, 2.65 Å", "adsorbate Ru (which had bonds to 6 O) to surface W, 2.72 Å"], "energy_from_the_same_zero_eV": -6.57}, {"binding": "It is split into C10H14O4Ru (bonded to the surface's W) and C5H7O2 (bonded to the surface's W). Within the adsorbate 2 Ru–O bonds opened.", "moment_muB": 1.02, "energy_from_the_same_zero_eV": -7.27}], "structure": {"about": "In Å, from the slab's nearest atom, with z along the outward normal.", "cell_ang": [[12.938, 0.0, 0.0], [-5.986, 11.47, 0.0], [0.0, 0.0, 31.0]], "adsorbate": ["Ru -4.06 -0.41 1.97", "C -7.25 -3.16 2.74", "C -6.70 -2.00 1.92", "O -5.28 -2.07 2.00", "C -7.41 -0.75 2.21", "C -6.96 0.58 1.99", "C -7.75 1.69 2.60", "O -5.60 0.91 1.96", "H -6.75 -4.10 2.49", "H -8.33 -3.28 2.61", "H -7.04 -2.93 3.80", "H -8.28 -0.86 2.85", "H -7.81 2.64 1.99", "H -7.22 2.05 3.50", "H -8.76 1.39 2.85", "C -3.59 -0.28 6.29", "C -3.42 0.05 4.84", "O -4.17 -0.59 4.05", "C -2.46 1.02 4.48", "C -2.17 1.55 3.23", "C -1.10 2.57 3.08", "O -2.81 1.24 2.13", "H -2.95 0.30 6.94", "H -4.63 -0.12 6.57", "H -3.39 -1.35 6.44", "H -1.87 1.42 5.29", "H -1.49 3.48 2.62", "H -0.33 2.16 2.40", "H -0.62 2.80 4.03", "C -2.46 -3.71 2.48", "C -1.64 -2.60 1.91", "O -2.21 -1.33 1.96", "C -0.20 -2.62 2.18", "C 0.66 -1.49 2.00", "C 2.04 -1.59 2.59", "O 0.17 -0.21 1.97", "H -3.31 -3.30 3.02", "H -1.86 -4.37 3.11", "H -2.97 -4.46 1.75", "H 0.18 -3.46 2.74", "H 2.30 -2.61 2.86", "H 2.85 -1.15 1.94", "H 2.09 -0.93 3.46"], "nearest_atoms_of_the_slab": ["W 0.00 0.00 0.00", "W -2.37 -3.85 -0.07", "W -2.50 -1.15 -0.08", "W -5.05 -2.18 -0.06", "W -5.34 0.65 -0.10", "W 2.65 -1.65 -0.11", "W -2.76 1.61 0.01", "W -8.00 2.19 -0.13", "W 0.16 -2.79 -0.04", "W -7.80 -0.55 0.00", "W -7.58 -3.30 -0.11", "W -0.26 2.72 -0.14", "W -4.89 -4.94 -0.17", "W -2.17 -6.57 -0.15", "W 2.45 1.10 -0.18", "W -5.47 3.31 -0.15", "W -2.95 4.34 -0.14", "W -7.40 -6.02 -0.14", "W -10.09 -4.41 -0.17", "W 0.35 -5.49 -0.14", "W -10.69 3.82 -0.14"]}}, "as_the_other_functionals_relaxed_it": {"rev-vdW-DF2": {"lattice_longer_by_percent": 0.3, "binding": "Its Ru is bonded to 2 W of the surface; 5 of its O are each bonded to 1 W of the surface; 7 of its C are each bonded to 1 W of the surface; 2 of its H are each bonded to 1 W of the surface. Within the adsorbate 1 Ru–O bond opened.", "bond_from_its_Ru_to_W_ang": 2.66}, "vdW-DF2": {"lattice_longer_by_percent": 2.7, "binding": "Its Ru is bonded to 1 W of the surface; 5 of its O are each bonded to 1 W of the surface; 5 of its C are each bonded to 1 W of the surface. Within the adsorbate 1 Ru–O bond opened.", "bond_from_its_Ru_to_W_ang": 2.75}}, "orbital_levels_from_the_vacuum_eV": {"about": "An empty level within 1.2 eV of the vacuum is left out.", "r²SCAN+rVV10": {"free_adsorbate": {"highest_filled": -4.09, "lowest_empty": -3.24}}}, "notes_on_the_results": {"doubts": ["It counts as whole, but has 1 Ru–O bond stretched by over 18%, and so has gone part of the way to a reaction."]}, "runs_below": "They are those on the slab with its adsorbate, and any that ran out of memory. The references' had like inputs, and are left out with their warnings. The first steps were stopped after six on purpose, which the DFT code can call a failure.", "run_times": ["relaxations with a learned potential, and not DFT (127 atoms): 48 s on one shared H100.", "search for poses with the learned potential PET-MAD-S 1.6.0 and D3 (127 atoms): 1,909 s on 16 vCPUs (AMD EPYC).", "r²SCAN+rVV10 first steps from several poses in the DFT code, 3 runs (127 atoms): 1,139 to 2,549 s each on 16 vCPUs (AMD EPYC).", "r²SCAN+rVV10 relaxation, 2 runs (127 atoms): 1,613 to 2,527 s each on 16 vCPUs (AMD EPYC).", "run in the DFT code that needed more memory, 2 runs: 642 to 2,117 s each on 16 vCPUs (AMD EPYC).", "r²SCAN+rVV10 relaxation, 2 runs (127 atoms): 373 to 1,369 s each on 32 vCPUs (AMD EPYC, Intel Xeon).", "r²SCAN+rVV10 single point, 2 runs (127 atoms): 788 to 1,658 s each on 32 vCPUs (AMD EPYC, Intel Xeon).", "r²SCAN+rVV10 single point (127 atoms): 489 s on 16 vCPUs (AMD EPYC).", "rev-vdW-DF2 relaxation (127 atoms): 730 s on 8 vCPUs (AMD EPYC).", "rev-vdW-DF2 single point (127 atoms): 124 s on 16 vCPUs (AMD EPYC).", "run in the DFT code that needed more memory: 121 s on 8 vCPUs (AMD EPYC).", "vdW-DF2 relaxation (127 atoms): 733 s on 16 vCPUs (AMD EPYC).", "vdW-DF2 single point (127 atoms): 146 s on 16 vCPUs (AMD EPYC)."]}